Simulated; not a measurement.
{"formula": "Cs2NaGdCl6", "space_group": "Fm-3m", "property": "magnetic ground state among collinear orders", "method": {"name": "r²SCAN+rVV10", "program": "dft", "known_error": "On compounds whose moments are Gd's in our tests, it told rightly whether a magnet has a net moment or is an antiferromagnet in 74 of 88, and gave a net moment to 14 of the 68 antiferromagnets. Its competing phases and elements may have used any of our builds. Put on one zero, their energies agreed within 0.13 meV per atom in nine of ten, but about one magnetic run in fifty ended in another state."}, "notes": ["The moments are spins alone, and a site's is that within a sphere whose radius is about 0.4 of its atom's shortest bond.", "The gap of a halide in r²SCAN+rVV10 is typically 25 to 35% too narrow, by our tests."], "caution": "Some of these results are doubtful; see the notes after them.", "structure": {"cell": {"a": 10.692}, "sites": [["Cs", "8c", 0.25, 0.25, 0.25], ["Na", "4a", 0, 0, 0], ["Gd", "4b", 0.5, 0.5, 0.5], ["Cl", "24e", 0.2525, 0, 0]], "relaxed_in": "r²SCAN+rVV10", "starting_structure": "a calculated one from the Materials Project"}, "values": {"magnetic_order": "ferromagnetic", "kind_of_order_is_decided_in_this_method": false, "net_moment_μB_per_formula_unit": 7.0, "magnetisation_T": 0.27, "site_moments_μB": {"Gd": 6.94}}, "ground_state": {"method": "r²SCAN+rVV10", "program": "dft", "energy_above_hull_meV_per_atom": 0}, "notes_on_the_results": {"notes": ["The magnetic order is undecided, since the lowest states are too close to rank with confidence. One of them has opposed spins and no net moment, and the values are for another. The spins lie 7.6 Å or more apart and hardly couple, so they would be paramagnetic at all but the lowest temperatures.", "This is the lowest state found from three collinear starts. With the full k-points, and relaxed only where that promised a gain, the best other state, in which the share of Gd–Gd pairs that are opposed is 2/3 at 7.56 Å, lies within 0.1 meV per Gd of it."]}}